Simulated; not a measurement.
{"formula": "IrSbS", "space_group": "Pca2_1", "property": "Seebeck coefficient against doping and temperature", "of": {"carriers": "holes"}, "method": {"name": "Boltzmann equation at a constant relaxation time, on HSE06's bands with spin–orbit coupling, as our own script fitted them to its levels and r²SCAN's", "program": "The DFT code and BoltzTraP2 26.3.1", "known_error": "In our only tests with gaps over 1 eV in r²SCAN, on three oxides and TiCoSb, whose gaps reach 2.2 eV, it fell short of all 14 measured coefficients, typically by a third."}, "notes": ["BoltzTraP2 interpolated the bands from 478 k-points that symmetry leaves distinct, and misses further points near the edges by about 2 meV.", "Each mass is that of one parabolic band with as many holes and the same conductivity or Seebeck coefficient.", "The values without an axis are for grains of all orientations side by side.", "While one sign of carrier conducts, the coefficient depends on how the relaxation time changes with energy, and not on its length. The second set of values has scattering in proportion to the density of states, which in doped crystals missed measurements by more, nearly always falling short, and sometimes had the wrong sign.", "The highest power factor is sought among the dopings of 10¹⁷ to 10²¹ per cm³ that give the coefficient the carriers' own sign, and leave the Fermi level within 0.5 eV of the gap.", "Doping only moves the Fermi level in the static crystal's bands, which is crude at 10²¹ per cm³. Phonon drag and polarons are left out, and whether the crystal can be so doped or so heated isn't calculated.", "The remaining notes are on the crystal's structure and ground state.", "The gap in r²SCAN is typically 20 to 30% too narrow, by our tests."], "caution": "Some of these results are doubtful; see the notes after them.", "values": {"net_doping_per_cm3": [1e+18, 1e+19, 1e+20, 1e+21], "seebeck_coefficient_microvolt_per_K": {"300 K": [617, 420, 235, 86], "600 K": [718, 520, 324, 141], "900 K": [764, 566, 368, 176]}, "seebeck_coefficient_with_scattering_by_density_of_states_microvolt_per_K": {"300 K": [504, 310, 140, 33], "600 K": [632, 434, 243, 85], "900 K": [698, 500, 304, 125]}, "seebeck_coefficient_by_axis_microvolt_per_K": {"a": {"300 K": [604, 408, 226, 89], "600 K": [717, 519, 324, 146], "900 K": [767, 569, 371, 181]}, "b": {"300 K": [614, 418, 233, 82], "600 K": [714, 516, 320, 138], "900 K": [760, 562, 364, 173]}, "c": {"300 K": [633, 435, 246, 89], "600 K": [723, 525, 328, 141], "900 K": [765, 567, 369, 176]}}, "conductivity_over_relaxation_time_1e18_per_ohm_m_s": {"300 K": [0.037, 0.37, 3.6, 29], "600 K": [0.029, 0.29, 2.8, 24], "900 K": [0.022, 0.22, 2.2, 20]}, "conductivity_over_relaxation_time_by_axis_1e18_per_ohm_m_s": {"a": {"300 K": [0.033, 0.33, 3.1, 24], "600 K": [0.024, 0.24, 2.4, 20], "900 K": [0.019, 0.19, 1.9, 17]}, "b": {"300 K": [0.043, 0.43, 4.2, 33], "600 K": [0.033, 0.33, 3.2, 27], "900 K": [0.025, 0.25, 2.5, 22]}, "c": {"300 K": [0.034, 0.34, 3.5, 31], "600 K": [0.029, 0.29, 2.8, 25], "900 K": [0.023, 0.23, 2.3, 20]}}, "undoped_seebeck_coefficient_microvolt_per_K": {"900 K": -138}, "undoped_seebeck_coefficient_with_scattering_by_density_of_states_microvolt_per_K": {"900 K": -879}, "undoped_seebeck_coefficient_by_axis_microvolt_per_K": {"a": {"900 K": -253}, "b": {"900 K": -97}, "c": {"900 K": -69}}, "undoped_conductivity_over_relaxation_time_1e18_per_ohm_m_s": {"900 K": 0.00013}, "undoped_conductivity_over_relaxation_time_by_axis_1e18_per_ohm_m_s": {"a": {"900 K": 0.00013}, "b": {"900 K": 0.00014}, "c": {"900 K": 0.00012}}, "undoped_carriers_of_each_sign_per_cm3": {"900 K": 2400000000000000.0}, "fermi_level_below_the_valence_band_top_eV": {"300 K": [-0.11, -0.05, 0.02, 0.12], "600 K": [-0.29, -0.17, -0.05, 0.09], "900 K": [-0.51, -0.33, -0.15, 0.05]}, "conductivity_mass_in_electron_masses": {"300 K": [0.76, 0.77, 0.78, 0.97], "600 K": [0.98, 0.99, 1.0, 1.2], "900 K": [1.3, 1.3, 1.3, 1.4]}, "seebeck_mass_in_electron_masses": {"300 K": [2.6, 2.6, 2.8, 3.0], "600 K": [2.8, 2.8, 2.9, 2.8], "900 K": [2.7, 2.7, 2.7, 2.6]}, "highest_power_factor_over_relaxation_time_1e10_W_per_m_K2_s": {"300 K": 26, "600 K": 49, "900 K": 61}, "doping_at_that_power_factor_per_cm3": {"300 K": 4e+20, "600 K": 7e+20, "900 K": 9e+20}, "seebeck_coefficient_at_that_power_factor_microvolt_per_K": {"300 K": 138, "600 K": 173, "900 K": 185}, "gap_of_these_bands_eV": 1.79}, "structure": {"cell": {"a": 6.079, "b": 6.066, "c": 6.079}, "sites": [["Ir", "4a", 0.0093, 0.2347, 0], ["Sb", "4a", 0.1194, 0.6344, 0.1166], ["S", "4a", 0.118, 0.1266, 0.3795]], "relaxed_in": "r²SCAN", "starting_structure": "a calculated one from the Materials Project"}, "ground_state": {"method": "r²SCAN", "program": "dft", "energy_above_hull_meV_per_atom": 0, "magnetic_order": "none"}, "notes_on_the_results": {"notes": ["The bands are r²SCAN's, corrected by a fit to HSE06's own levels at 50 k-points. Near the edges the fit misses a point that is left out of it by about 11 meV, on average.", "The bands have a gap of 1.79 eV, against a gap of 1.27 eV in r²SCAN with spin–orbit coupling.", "Within 0.3 eV of their top, the valence bands have maxima at a point near k = (0.35, 0.33, 0) (4 valleys, in one spin–orbit branch), at a point near k = (0, 0.37, 0.33) (4 valleys, in one spin–orbit branch, 0.03 eV lower), at a point near k = (0.38, 0.35, 0) (4 valleys, in one spin–orbit branch, 0.03 eV lower), at a point near k = (0.37, 0, 0.4) (4 valleys, in one spin–orbit branch, 0.05 eV lower) and further off at other points. Here k is in the reciprocal axes of the conventional cell. Valleys with a barrier of under 15 meV between them count as one. Where the coupling parts the spins, a valley that is named for a point may lie beside it.", "The undoped values hang on the gap, and the coefficient above all on the assumption that electrons and holes have the same relaxation time. At 900 K they hold only for a perfect crystal, since a real one's defects can outnumber so few carriers. At 900 K the coefficient can be tens of μV/K off, since the sums count no state over 18 kT from the Fermi level. At 300 and 600 K the gap is too wide for the sums to give them."]}, "run_times": {"this_property": ["r²SCAN+SOC single point with band energies, 10 runs (12 atoms, 54 k-points): from 13 s (bands at 8 k-points) to 46 s (bands at 70 k-points) on 16 vCPUs (AMD EPYC), summing to 5.8 min.", "Gaussian-process model of a hybrid's correction to the bands, 4 runs: 3 to 6 s each on 4 vCPUs (AMD EPYC), summing to 18 s.", "HSE06+SOC single point with band energies, 4 runs (12 atoms, 3×3×3 k-mesh, light settings): from 3.1 min (bands at 12 k-points) to 6.5 min (bands at 9 k-points) on 16 vCPUs, summing to 17 min.", "BoltzTraP2, band interpolation and Boltzmann transport (12 atoms, 20 bands, 478 irreducible k-points): 11 s on 4 vCPUs (AMD EPYC).", "BoltzTraP2, band interpolation and search for valleys (12 atoms, 20 bands, 478 irreducible k-points): 5 s on 4 vCPUs (AMD EPYC).", "Together these used 6.0 vCPU-hours."]}}